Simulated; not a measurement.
{"formula": "Mg3Rh2PdSn3", "space_group": "P-62m", "property": "plasma frequency and Fermi velocity", "method": {"name": "r²SCAN", "program": "The DFT code and BoltzTraP2 26.3.1", "known_error": "In our tests on 28 metals, its plasma frequencies missed the measured ones by 13% in the median and were mostly too high, most of all in the magnets Fe and FeSn, at 1.7 and 2.6 times the measured."}, "notes": ["BoltzTraP2 interpolated the bands from 132 irreducible k-points. The sums over the Fermi surface are at 300 K, without spin–orbit coupling. The plasma frequency is Drude's, unscreened. All electrons are taken to have one mean free path λ, which isn't calculated. Correlations that make electrons heavier are left out."], "values": {"plasma_frequency_eV": 3.91, "rms_fermi_velocity_1e5_m_per_s": 7.17, "resistivity_times_mean_free_path_1e-16_ohm_m2": 25.4, "lowest_plasma_frequency_eV": 3.31, "highest_plasma_frequency_eV": 4.18, "resistivity_times_mean_free_path_along_best_axis_1e-16_ohm_m2": 23.7, "resistivity_times_mean_free_path_along_worst_axis_1e-16_ohm_m2": 29.6}, "structure": {"cell": {"a": 7.477, "c": 3.32}, "sites": [["Mg", "3f", 0.2779, 0, 0], ["Rh", "2c", "1/3", "2/3", 0], ["Pd", "1b", 0, 0, 0.5], ["Sn", "3g", 0.6221, 0, 0.5]], "relaxed_in": "r²SCAN", "starting_structure": "a calculated one from the Alexandria database"}, "ground_state": {"method": "r²SCAN", "program": "dft", "energy_above_hull_meV_per_atom": 67, "magnetic_order": "none"}, "notes_on_the_results": {"notes": ["The plasma frequency is 4.18 eV in the ab plane and 3.31 along c, with a root mean square of 3.91. On their own k-mesh, these sums have 0.20 states per eV and atom at the Fermi level.", "The resistivity times λ is 23.7 × 10⁻¹⁶ Ω m² in the ab plane and 29.6 along c, with a harmonic mean of 25.4."]}, "run_times": {"this_property": ["r²SCAN single point with band energies, 2 runs (9 atoms, 324 k-points): 23 s (bands at 64 k-points) and 32 s (bands at 132 k-points) on 4 vCPUs (AMD EPYC).", "r²SCAN single point with band energies (9 atoms, 324 k-points, bands at 320 k-points): 20 s on 16 vCPUs (AMD EPYC).", "BoltzTraP2, band interpolation and Boltzmann transport, 2 runs (9 atoms, 5 bands): 9 s (132 irreducible k-points) and 10 s (64 irreducible k-points) on 4 vCPUs (Intel Xeon).", "Together these used 10 vCPU-minutes."]}}